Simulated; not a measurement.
{"formula": "Ag2AlSbSe4", "space_group": "P1", "property": "band gap", "method": {"name": "HSE06, without phonons or spin–orbit coupling, but for the values that name the coupling", "program": "dft", "known_error": "In our tests on 80 compounds of Cu or Ag, HSE06 missed the measured gap by 0.35 eV on average, and was usually too narrow."}, "notes": ["HSE06's band edges were sought on its k-mesh, at points where the ground state's bands lie at or near their edges, and where its own levels pointed to a narrower gap. So a place that symmetry doesn't fix is usually taken from those bands, and is only rough.", "The change that spin–orbit coupling makes to the gap is from HSE06 made self-consistent with it.", "Coordinates of k are in the reciprocal axes of the conventional cell."], "caution": "The crystal's structure or ground state is in some doubt; see the notes after the results.", "structure": {"cell": {"a": 5.296, "b": 6.348, "c": 6.963, "alpha": 73.33, "beta": 66.5, "gamma": 91.36}, "sites": [["Ag", "1a", 0, 0, 0], ["Ag", "1a", 0.169, 0.7369, 0.5325], ["Al", "1a", 0.4588, 0.4712, 0.0587], ["Sb", "1a", 0.6204, 0.2241, 0.5496], ["Se", "1a", 0.1102, 0.1372, 0.2955], ["Se", "1a", 0.3749, 0.7735, 0.8175], ["Se", "1a", 0.631, 0.6264, 0.2638], ["Se", "1a", 0.8324, 0.3437, 0.7946]], "relaxed_in": "r²SCAN+rVV10", "starting_structure": "a calculated one from the Alexandria database"}, "values": {"band_gap_eV": 1.37, "gap_type": "indirect", "valence_top_at": "near k = (0.29, 0.11, 0.26)", "conduction_bottom_at": "zone-boundary point k = (0, 0, 0.5)", "least_direct_gap_eV": 1.72, "least_direct_gap_at": "near k = (0.01, 0.01, 0.08)", "band_gap_with_spin_orbit_eV": 1.31, "least_direct_gap_with_spin_orbit_eV": 1.61}, "ground_state": {"method": "r²SCAN+rVV10", "program": "dft", "energy_above_hull_meV_per_atom": 86, "band_gap_eV": 0.96, "band_gap_with_spin_orbit_eV": 0.91, "magnetic_order": "none"}, "notes_on_the_results": {"notes": ["The remaining notes are on the crystal's structure and ground state.", "The crystal's relaxation moved far from the starting structure."]}, "run_times": {"this_property": ["HSE06 single point with band energies, 2 runs (8 atoms): 15 s (24 k-points, bands at 3 k-points) and 47 s (80 k-points, bands at 8 k-points) on 16 vCPUs (AMD EPYC).", "HSE06+SOC single point with band energies (8 atoms, 24 k-points, bands at 3 k-points): 2.1 min on 16 vCPUs (AMD EPYC).", "Together these used 51 vCPU-minutes."]}}